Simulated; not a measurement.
{"formula": "Pt3P2S8", "space_group": "P-3m1", "property": "effective masses", "method": {"name": "r²SCAN+rVV10 without spin–orbit coupling or phonons, as the bare bands' conductivity masses, averaged over each edge's carriers at 300 K", "program": "The DFT code and BoltzTraP2 26.3.1", "known_error": "In our tests against HSE06 with spin–orbit coupling, r²SCAN's mean masses were 8% off for the electrons of 12 semiconductors and 13% off for the holes of nine, which were mostly too light."}, "notes": ["A carrier's mass is the harmonic mean over directions.", "The distance to the next band is the least at one k-point, among the states within 0.1 eV of the edge.", "Spin–orbit coupling on its heavy atoms can change the masses markedly.", "Spin–orbit coupling splits a degenerate valence top, and can make the holes' density-of-states mass lighter.", "Coordinates of k are in the reciprocal axes of the conventional cell.", "The remaining notes are on the crystal's structure and ground state.", "The gap in r²SCAN+rVV10 is typically 20 to 30% too narrow, by our tests.", "With spin–orbit coupling a gap in r²SCAN+rVV10 is usually too narrow, so it needn't be nearer the real one than the gap without."], "values": {"electron_mass_mₑ": 0.73, "electron_masses_by_direction_mₑ": {"in the ab plane": 0.56, "along c": 1.9}, "electron_density_of_states_mass_mₑ": 1.2, "effective_density_of_conduction_states_at_300_K_per_cm3": 3.2e+19, "conduction_bottom_at": "near k = (0, 0, 0.27)", "distance_to_the_next_conduction_band_eV": 0.54, "hole_mass_mₑ": 2.7, "hole_masses_by_direction_mₑ": {"in the ab plane": 2.0, "along c": 8.2}, "hole_density_of_states_mass_mₑ": 5.5, "effective_density_of_valence_states_at_300_K_per_cm3": 3.2e+20, "valence_top_at": "A", "distance_to_the_next_valence_band_eV": 0.0}, "structure": {"cell": {"a": 6.949, "c": 7.352}, "sites": [["Pt", "3e", 0.5, 0, 0], ["P", "2d", "1/3", "2/3", 0.3327], ["S", "2d", "1/3", "2/3", 0.5918], ["S", "6i", 0.1815, 0.8185, 0.1795]], "relaxed_in": "r²SCAN+rVV10", "starting_structure": "a calculated one, made by putting other elements into a structure from the Materials Project or the Crystallography Open Database and relaxing it with the learned potential PET-OMat"}, "ground_state": {"method": "r²SCAN+rVV10", "program": "dft", "energy_above_hull_meV_per_atom": 53, "magnetic_order": "none"}, "notes_on_the_results": {"notes": ["Two bands meet at the valence top."]}, "run_times": {"this_property": ["r²SCAN+rVV10 single point with band energies, 3 runs (13 atoms, 36 k-points): from 10 s (bands at 27 k-points) to 16 s (bands at 28 k-points) on 4 vCPUs (AMD EPYC), summing to 36 s.", "r²SCAN+rVV10 single point with band energies, 4 runs (13 atoms, 36 k-points): from 13 s (bands at 159 k-points) to 21 s (bands at 320 k-points) on 16 vCPUs (AMD EPYC), summing to 64 s.", "BoltzTraP2, band interpolation and Boltzmann transport (13 atoms, 6 bands, 359 irreducible k-points): 16 s on 4 vCPUs (AMD EPYC).", "Together these used 21 vCPU-minutes."]}}